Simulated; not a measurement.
{"formula": "Co2S3", "space_group": "R-3", "property": "band gap", "method": {"name": "HSE06, without phonons or spin–orbit coupling", "program": "dft", "known_error": "In our tests HSE06 left no gap in two magnets that are measured to have one of about 1 eV or more."}, "notes": ["The calculation keeps the crystal's symmetry, so it could miss a gap that needs orbitals or charges to order, or atoms to pair.", "The remaining notes are on the crystal's structure and ground state.", "Without a U, r²SCAN can turn an insulating sulfide or selenide with moments into a metal, as r²SCAN did GaV₄S₈ in our tests, though most such metals had no gap in HSE06 either.", "r²SCAN can give a metal moments that are too large, or that the real one lacks, and can choose the wrong order."], "caution": "The crystal's structure or ground state is in some doubt; see the notes after the results.", "values": {"band_gap_eV": 0.0}, "structure": {"cell": {"a": 5.809, "c": 15.241}, "sites": [["Co", "3a", 0, 0, 0], ["Co", "3b", 0, 0, 0.5], ["Co", "6c", 0, 0, 0.1734], ["S", "18f", 0.0049, 0.3285, 0.0912]], "relaxed_in": "r²SCAN", "starting_structure": "a calculated one from the Alexandria database"}, "ground_state": {"method": "r²SCAN", "program": "dft", "energy_above_hull_meV_per_atom": 55, "band_gap_eV": 0.0, "magnetic_order": "ferromagnetic", "kind_of_order_is_decided_in_this_method": false}, "notes_on_the_results": {"notes": ["Neither spin has a gap at the Fermi level in HSE06.", "The remaining notes are on the crystal's structure and ground state.", "Another structure of this formula, one from the Materials Project in space group R-3c, lies 32 meV per atom below the crystal.", "The magnetic order is undecided, since the lowest states are too close to rank with confidence."]}, "run_times": {"this_property": ["HSE06 single point with band energies, 2 runs (10 atoms, 100 k-points, bands at 7 k-points, spin-polarised): 63 to 68 s each on 16 vCPUs (AMD EPYC).", "PBEsol+U single point, 6 runs (10 atoms, 16 k-points, spin-polarised): 6 to 9 s each on 4 vCPUs (AMD EPYC), summing to 45 s.", "PBEsol+U search for the lowest filling of the orbitals (10 atoms, 16 k-points, spin-polarised, light settings): 16 s on 4 vCPUs (AMD EPYC).", "Together these used 39 vCPU-minutes."]}}